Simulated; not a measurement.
{"material": "TiP on AlN(0001)", "family": "contacts to nitride semiconductors", "design": {"semiconductor": "AlN", "face": "(0001)", "contact": "TiP"}, "name": "TiP on AlN(0001)", "semiconductor": "AlN", "semiconductor_face": "(0001)", "contact": "TiP", "contact_structure": "relaxed from COD 9008969", "contact_space_group": "P6_3/mmc", "spin": "none, so any magnetic order is left out", "terminating_element": null, "segregated_element": null, "method": "Periodic cells of alternating semiconductor and contact, each with two interfaces and its own orientation of the contact, which takes the strain. The learned potential PET-MAD chose each cell's endings and arrangement. Our DFT code then relaxed all but the semiconductor's middle in r²SCAN (PAW, 480 eV). A barrier joins r²SCAN's Fermi level to the bulk's HSE06 band edges through the electrostatic potential in that middle, with spin–orbit coupling in the valence edge. It is the named face's, and the interface energy is the mean of that face's and the opposite one's. The interface energy is against the bulk semiconductor and the strained contact, whose strain energy is the learned potential's, at the chemical potentials given, which are in the middle of any range that is left free, and against the pure element for any added atoms. That with no reservoir has each cell at the potentials that favour it least, of those that the two crystals allow. A relaxation has settled once its forces are under 0.12 eV/Å and the next step promises under 0.03 eV, or once they are under 0.35 eV/Å and two steps have gained under 0.03 eV.", "check_against_measurements": {"summary": "This method failed its comparison with measurements on such contacts. Against published electron barriers of 13 contacts on GaN and AlN, it was 1.16 eV off (root mean square), though studies of n-type and p-type layers differ by more than that among themselves. Within one study, the difference between two contacts was 1.00 eV off, which is worse than the 0.42 eV of predicting none. AlGaN₂, BN, most compounds and interface energies are unchecked. That comparison came before the search was made to favour stoichiometric faces, and a rerun of most of its cases was still worse than predicting none. The calculated gaps of GaN and AlN are 3.15 and 5.61 eV, against a measured 3.43 (Liu et al., MRS Proceedings) and 6.02 (Physical Review B 82, 075208, 2010). So these values are this method's, and aren't known to be a real contact's.", "properties": {}}, "notes": ["on this polar face the barrier is rough, as the potential's slope in the semiconductor's middle is followed in a straight line to the face", "every interface is clean and at 0 K; the search lets the outer 3 to 4 Å of each crystal mix, which for a reactive metal can take up most or all of the contact, as that may be only 11 Å thick", "the search is short and can miss the lowest arrangement, and the barriers have no image lowering or band bending", "the k-mesh is shifted to leave out the zone's centre, so states at a band's very edge aren't sampled; a negative barrier means that the Fermi level lies in the band, and its size is rough", "VASP supplied the band edges' small steps from the k-mesh to the true extrema, and the spin–orbit shift", "in choosing the cells, any more or less N than a stoichiometric face has was priced at whichever end of the semiconductor's range of chemical potentials favours it least", "the search could add or remove outer atoms, so the element that meets the contact needn't be the one that usually ends this face"], "electron_barrier_eV": 2.76, "hole_barrier_eV": 2.84, "hse06_band_gap_eV": 5.61, "interface_energy_J_per_m2": 2.15, "interface_energy_with_no_reservoir_J_per_m2": 2.23, "values_are": "means over the cells", "cells_without_a_result": 0, "barrier_standard_error_eV": 0.19, "barrier_standard_error_is": "from the 0.27 eV by which such a contact's cells usually scatter", "chemical_potentials_against_the_elements_eV": {"Al": -1.63, "N": -1.63, "Ti": -1.32, "P": -1.32}, "cells": [{"contact_face": "(0001)", "contact_strains_percent": [0.7, 0.7], "area_angstrom2": 75.2, "formula": "Al81N81P55Ti56", "electron_barrier_eV": 2.63, "hole_barrier_eV": 2.97, "interface_energy_J_per_m2": 2.17, "rough_electron_barrier_at_the_opposite_face_eV": 2.13, "k_mesh": [4, 4, 1], "largest_force_eV_per_angstrom": 0.093, "relaxation_settled": true, "thickest_mixed_layer_angstrom": 0.0, "contact_atoms": 111, "contact_atoms_over_3.6_angstrom_from_the_semiconductors": 88, "structure_from_the_learned_potential": {"lattice_angstrom": [[9.318, 0.0, 0.0], [-4.659, 8.069, 0.0], [-0.23, 2.441, 46.251]], "species": ["Ti", "Ti", "Ti", "Ti", "Ti", "Ti", "Ti", "P", "P", "P", "P", "P", "P", "P", "Ti", "Ti", "Ti", "Ti", "Ti", "Ti", "Ti", "N", "N", "N", "N", "N", "N", "N", "N", "N", "Al", "Al", "Al", "Al", "Al", "Al", "Al", "Al", "Al", "N", "N", "N", "N", "N", "N", "N", "N", "N", "Al", "Al", "Al", "Al", "Al", "Al", "Al", "Al", "Al", "N", "N", "N", "N", "N", "N", "N", "N", "N", "Al", "Al", "Al", "Al", "Al", "Al", "Al", "Al", "Al", "N", "N", "N", "N", "N", "N", "N", "N", "N", "Al", "Al", "Al", "Al", "Al", "Al", "Al", "Al", "Al", "N", "N", "N", "N", "N", "N", "N", "N", "N", "Al", "Al", "Al", "Al", "Al", "Al", "Al", "Al", "Al", "N", "N", "N", "N", "N", "N", "N", "N", "N", "Al", "Al", "Al", "Al", "Al", "Al", "Al", "Al", "Al", "N", "N", "N", "N", "N", "N", "N", "N", "N", "Al", "Al", "Al", "Al", "Al", "Al", "Al", "Al", "Al", "N", "N", "N", "N", "N", "N", "N", "N", "N", "Al", "Al", "Al", "Al", "Al", "Al", "Al", "Al", "Al", "N", "N", "N", "N", "N", "N", "N", "N", "N", "Al", "Al", "Al", "Al", "Al", "Al", "Al", "Al", "Al", "P", "P", "P", "P", "P", "P", "Ti", "Ti", "Ti", "Ti", "Ti", "Ti", "Ti", "P", "P", "P", "P", "P", "P", "P", "Ti", "Ti", "Ti", "Ti", "Ti", "Ti", "Ti", "P", "P", "P", "P", "P", "P", "P", "Ti", "Ti", "Ti", "Ti", "Ti", "Ti", "Ti", "P", "P", "P", "P", "P", "P", "P", "Ti", "Ti", "Ti", "Ti", "Ti", "Ti", "Ti", "P", "P", "P", "P", "P", "P", "P", "Ti", "Ti", "Ti", "Ti", "Ti", "Ti", "Ti", "P", "P", "P", "P", "P", "P", "P", "Ti", "Ti", "Ti", "Ti", "Ti", "Ti", "Ti", "P", "P", "P", "P", "P", "P", "P"], "cartesian_positions_angstrom": [[3.115, 7.161, -14.86], [5.116, 1.425, -14.852], [1.809, 0.226, -14.852], [2.424, 3.692, -14.853], [-0.236, 5.995, -14.85], [5.8, 4.843, -14.849], [-0.877, 2.578, -14.848], [7.126, 1.067, -13.469], [1.726, 5.612, -13.471], [1.122, 2.137, -13.467], [5.148, 6.735, -13.47], [4.422, 3.333, -13.465], [-0.853, 7.944, -13.465], [-1.544, 4.472, -13.416], [-0.185, 0.532, -12.252], [3.68, 5.269, -12.252], [1.194, 7.616, -12.25], [3.119, 1.782, -12.149], [6.444, 2.962, -12.112], [0.434, 4.071, -12.11], [-2.186, 6.38, -12.11], [0.039, 5.295, -10.344], [-3.052, 5.449, -10.342], [7.673, 2.693, -10.342], [1.592, 2.732, -10.324], [3.05, 0.014, -10.325], [4.672, 2.629, -10.322], [3.218, 5.372, -10.283], [1.495, 7.973, -10.283], [-0.049, 0.094, -10.282], [3.107, 7.169, -9.692], [-1.552, 4.48, -9.682], [-0.072, 7.114, -9.676], [-0.014, 1.88, -9.675], [4.745, 4.444, -9.675], [-3.168, 7.247, -9.646], [6.175, 1.695, -9.643], [1.652, 4.499, -9.643], [3.103, 1.791, -9.573], [3.106, 7.172, -7.804], [-0.025, 7.153, -7.798], [-1.552, 4.481, -7.8], [-0.004, 1.822, -7.798], [4.688, 4.469, -7.797], [-3.127, 7.186, -7.78], [6.21, 1.766, -7.778], [1.576, 4.494, -7.778], [3.105, 1.793, -7.735], [9.301, 0.02, -7.172], [0.003, 5.369, -7.169], [-3.099, 5.386, -7.17], [1.543, 8.042, -7.171], [3.133, 5.383, -7.171], [7.754, 2.69, -7.169], [-1.563, 8.057, -7.152], [4.672, 2.686, -7.151], [1.547, 2.703, -7.151], [-0.005, 0.006, -5.287], [-1.557, 2.689, -5.286], [-3.103, 5.382, -5.287], [3.104, -0.004, -5.276], [1.55, 2.692, -5.276], [0.001, 5.375, -5.286], [6.208, -0.009, -5.287], [4.662, 2.689, -5.276], [3.114, 5.379, -5.287], [3.106, 7.172, -4.672], [6.212, 1.787, -4.67], [4.664, 4.483, -4.668], [-3.111, 7.174, -4.671], [-0.004, 1.796, -4.668], [-1.553, 4.482, -4.671], [-0.002, 7.167, -4.668], [3.105, 1.792, -4.669], [1.557, 4.486, -4.67], [3.106, 7.173, -2.781], [6.212, 1.793, -2.781], [4.659, 4.483, -2.781], [-3.106, 7.173, -2.781], [0.0, 1.793, -2.781], [-1.553, 4.483, -2.781], [0.0, 7.173, -2.781], [3.106, 1.793, -2.781], [1.553, 4.483, -2.781], [0.0, 0.0, -2.193], [-1.553, 2.69, -2.193], [-3.106, 5.38, -2.193], [3.106, 0.0, -2.193], [1.553, 2.69, -2.193], [0.0, 5.38, -2.193], [6.212, 0.0, -2.193], [4.659, 2.69, -2.193], [3.106, 5.38, -2.193], [0.0, 0.0, -0.294], [-1.553, 2.69, -0.294], [-3.106, 5.38, -0.294], [3.106, 0.0, -0.294], [1.553, 2.69, -0.294], [0.0, 5.38, -0.294], [6.212, 0.0, -0.294], [4.659, 2.69, -0.294], [3.106, 5.38, -0.294], [3.106, 7.173, 0.294], [6.212, 1.793, 0.294], [4.659, 4.483, 0.294], [-3.106, 7.173, 0.294], [0.0, 1.793, 0.294], [-1.553, 4.483, 0.294], [0.0, 7.173, 0.294], [3.106, 1.793, 0.294], [1.553, 4.483, 0.294], [3.106, 7.173, 2.193], [6.212, 1.793, 2.193], [4.659, 4.483, 2.193], [-3.106, 7.173, 2.193], [0.0, 1.793, 2.193], [-1.553, 4.483, 2.193], [0.0, 7.173, 2.193], [3.106, 1.793, 2.193], [1.553, 4.483, 2.193], [0.0, 0.0, 2.781], [-1.553, 2.69, 2.781], [-3.106, 5.38, 2.781], [3.106, 0.0, 2.781], [1.553, 2.69, 2.781], [0.0, 5.38, 2.781], [6.212, 0.0, 2.781], [4.659, 2.69, 2.781], [3.106, 5.38, 2.781], [-0.006, 0.008, 4.69], [-1.549, 2.693, 4.695], [-3.106, 5.38, 4.686], [3.102, 0.003, 4.695], [1.553, 2.69, 4.691], [0.01, 5.381, 4.69], [6.212, 0.0, 4.681], [4.655, 2.681, 4.69], [3.106, 5.375, 4.695], [3.101, 7.173, 5.256], [6.214, 1.79, 5.256], [4.662, 4.473, 5.255], [-3.117, 7.175, 5.255], [0.006, 1.799, 5.273], [-1.546, 4.492, 5.255], [0.002, 7.177, 5.257], [3.098, 1.796, 5.273], [1.555, 4.476, 5.273], [4.672, 4.456, 7.164], [-1.535, 4.51, 7.164], [-3.137, 7.177, 7.164], [6.222, 1.788, 7.166], [3.095, 7.169, 7.166], [0.002, 7.187, 7.166], [1.562, 4.467, 7.208], [0.012, 1.811, 7.207], [3.087, 1.795, 7.208], [6.212, 5.381, 7.707], [-1.558, 2.717, 7.716], [3.131, 5.373, 7.717], [-1.572, 8.053, 7.718], [9.288, 0.009, 7.739], [0.021, 5.403, 7.739], [4.668, 2.662, 7.739], [6.212, 0.002, 7.751], [1.554, 2.692, 7.808], [-1.569, 2.772, 9.615], [3.184, 5.356, 9.616], [-1.613, 8.016, 9.617], [6.211, 5.382, 9.62], [9.242, 0.028, 9.666], [0.06, 5.434, 9.666], [4.675, 2.613, 9.666], [6.212, 0.002, 9.68], [1.553, 2.691, 9.92], [4.709, 4.422, 10.183], [-1.524, 4.56, 10.184], [-3.186, 7.163, 10.184], [1.62, 4.578, 10.285], [-0.115, 1.807, 10.287], [3.153, 1.69, 10.287], [6.266, 1.784, 10.292], [3.068, 7.135, 10.292], [-0.015, 7.227, 10.293], [2.126, 6.029, 12.342], [4.157, 0.522, 12.343], [7.689, 1.518, 12.344], [-1.204, 4.895, 12.499], [-3.64, 7.27, 12.499], [4.842, 3.971, 12.498], [0.175, 6.523, 13.83], [3.581, 7.647, 13.83], [5.563, 1.966, 13.832], [-3.105, 5.379, 14.024], [2.981, 4.373, 14.014], [2.298, 0.611, 14.014], [-0.617, 3.083, 14.016], [6.212, -0.002, 15.23], [3.547, 2.321, 15.255], [0.237, 1.145, 15.255], [0.874, 4.601, 15.256], [-1.74, 6.892, 15.378], [4.219, 5.804, 15.378], [6.839, 3.437, 15.378], [4.854, 3.823, 16.697], [-1.08, 4.977, 16.697], [-3.773, 7.332, 16.698], [7.55, 1.49, 16.663], [2.179, 6.164, 16.664], [4.251, 0.409, 16.663], [1.553, 2.689, 16.648], [5.552, 1.914, 18.226], [-0.437, 3.054, 18.225], [6.211, 5.377, 18.234], [3.544, 7.68, 18.226], [2.865, 4.226, 18.225], [0.223, 6.536, 18.226], [2.23, 0.781, 18.224], [4.877, 3.839, 19.788], [-1.108, 4.991, 19.788], [-3.771, 7.302, 19.788], [7.544, 1.529, 19.793], [2.213, 6.147, 19.793], [4.218, 0.386, 19.792], [1.553, 2.687, 19.794], [6.876, 3.455, 21.13], [0.886, 4.608, 21.136], [-1.774, 6.914, 21.13], [0.222, 1.15, 21.136], [4.215, 5.762, 21.13], [6.211, -0.003, 21.137], [3.549, 2.304, 21.136], [5.547, 1.92, 22.476], [-0.445, 3.072, 22.475], [6.212, 5.377, 22.473], [3.551, 7.682, 22.476], [2.885, 4.226, 22.475], [0.221, 6.53, 22.476], [2.22, 0.765, 22.475], [4.881, 3.839, 24.036], [-1.11, 4.99, 24.036], [-3.771, 7.296, 24.036], [7.543, 1.532, 24.037], [2.218, 6.143, 24.037], [4.215, 0.38, 24.037], [1.553, 2.685, 24.036], [5.547, 1.919, 25.596], [-0.442, 3.071, 25.596], [6.212, 5.377, 25.595], [3.551, 7.682, 25.596], [2.885, 4.224, 25.595], [0.223, 6.529, 25.595], [2.22, 0.766, 25.595], [6.879, 3.454, 26.94], [0.89, 4.606, 26.94], [-1.774, 6.913, 26.939], [0.222, 1.149, 26.94], [4.215, 5.76, 26.94], [6.214, -0.003, 26.94], [3.551, 2.303, 26.94], [4.886, 3.84, 28.282], [-1.106, 4.99, 28.28], [-3.771, 7.296, 28.28], [7.545, 1.533, 28.285], [2.218, 6.144, 28.282], [4.218, 0.381, 28.28], [1.556, 2.682, 28.282], [5.55, 1.92, 29.85], [-0.439, 3.065, 29.851], [6.219, 5.377, 29.842], [3.546, 7.679, 29.85], [2.886, 4.221, 29.848], [0.219, 6.529, 29.841], [2.22, 0.757, 29.841]]}, "structure_relaxed_in_r2scan": {"lattice_angstrom": [[9.318, 0.0, 0.0], [-4.659, 8.069, 0.0], [-0.238, 2.443, 46.2]], "species": ["Ti", "Ti", "Ti", "Ti", "Ti", "Ti", "Ti", "P", "P", "P", "P", "P", "P", "P", "Ti", "Ti", "Ti", "Ti", "Ti", "Ti", "Ti", "N", "N", "N", "N", "N", "N", "N", "N", "N", "Al", "Al", "Al", "Al", "Al", "Al", "Al", "Al", "Al", "N", "N", "N", "N", "N", "N", "N", "N", "N", "Al", "Al", "Al", "Al", "Al", "Al", "Al", "Al", "Al", "N", "N", "N", "N", "N", "N", "N", "N", "N", "Al", "Al", "Al", "Al", "Al", "Al", "Al", "Al", "Al", "N", "N", "N", "N", "N", "N", "N", "N", "N", "Al", "Al", "Al", "Al", "Al", "Al", "Al", "Al", "Al", "N", "N", "N", "N", "N", "N", "N", "N", "N", "Al", "Al", "Al", "Al", "Al", "Al", "Al", "Al", "Al", "N", "N", "N", "N", "N", "N", "N", "N", "N", "Al", "Al", "Al", "Al", "Al", "Al", "Al", "Al", "Al", "N", "N", "N", "N", "N", "N", "N", "N", "N", "Al", "Al", "Al", "Al", "Al", "Al", "Al", "Al", "Al", "N", "N", "N", "N", "N", "N", "N", "N", "N", "Al", "Al", "Al", "Al", "Al", "Al", "Al", "Al", "Al", "N", "N", "N", "N", "N", "N", "N", "N", "N", "Al", "Al", "Al", "Al", "Al", "Al", "Al", "Al", "Al", "P", "P", "P", "P", "P", "P", "Ti", "Ti", "Ti", "Ti", "Ti", "Ti", "Ti", "P", "P", "P", "P", "P", "P", "P", "Ti", "Ti", "Ti", "Ti", "Ti", "Ti", "Ti", "P", "P", "P", "P", "P", "P", "P", "Ti", "Ti", "Ti", "Ti", "Ti", "Ti", "Ti", "P", "P", "P", "P", "P", "P", "P", "Ti", "Ti", "Ti", "Ti", "Ti", "Ti", "Ti", "P", "P", "P", "P", "P", "P", "P", "Ti", "Ti", "Ti", "Ti", "Ti", "Ti", "Ti", "P", "P", "P", "P", "P", "P", "P", "Ti", "Ti", "Ti", "Ti", "Ti", "Ti", "Ti", "P", "P", "P", "P", "P", "P", "P"], "cartesian_positions_angstrom": [[3.12, 7.163, -14.852], [5.115, 1.425, -14.816], [1.828, 0.23, -14.816], [2.436, 3.681, -14.822], [-0.236, 6.003, -14.821], [5.805, 4.829, -14.815], [-0.855, 2.577, -14.815], [7.149, 1.068, -13.459], [1.73, 5.619, -13.477], [1.113, 2.119, -13.422], [5.159, 6.717, -13.461], [4.42, 3.351, -13.406], [-0.816, 7.938, -13.412], [-1.53, 4.473, -13.377], [-0.195, 0.481, -12.235], [3.642, 5.312, -12.228], [1.248, 7.612, -12.231], [3.103, 1.77, -12.13], [6.447, 2.95, -12.108], [0.465, 4.095, -12.114], [-2.192, 6.405, -12.1], [0.041, 5.306, -10.313], [-3.054, 5.454, -10.305], [7.673, 2.694, -10.296], [1.592, 2.732, -10.283], [3.047, 0.021, -10.286], [4.671, 2.633, -10.282], [3.216, 5.371, -10.239], [1.492, 7.985, -10.243], [-0.046, 0.096, -10.24], [3.106, 7.175, -9.702], [-1.55, 4.483, -9.688], [-0.076, 7.122, -9.681], [-0.013, 1.886, -9.678], [4.749, 4.446, -9.677], [-3.171, 7.25, -9.642], [6.176, 1.701, -9.636], [1.651, 4.503, -9.641], [3.104, 1.798, -9.562], [3.105, 7.173, -7.779], [-0.027, 7.154, -7.774], [-1.551, 4.484, -7.778], [-0.004, 1.826, -7.771], [4.69, 4.47, -7.771], [-3.128, 7.188, -7.751], [6.209, 1.766, -7.747], [1.576, 4.496, -7.751], [3.105, 1.794, -7.706], [9.298, 0.023, -7.179], [0.003, 5.37, -7.174], [-3.096, 5.388, -7.175], [1.543, 8.041, -7.178], [3.136, 5.386, -7.179], [7.754, 2.693, -7.175], [-1.563, 8.058, -7.156], [4.674, 2.688, -7.154], [1.546, 2.705, -7.155], [-0.006, 0.009, -5.276], [-1.558, 2.692, -5.274], [-3.102, 5.383, -5.275], [3.104, -0.003, -5.264], [1.551, 2.693, -5.264], [0.001, 5.376, -5.275], [6.207, -0.01, -5.276], [4.662, 2.69, -5.263], [3.116, 5.38, -5.276], [3.106, 7.173, -4.682], [6.212, 1.787, -4.68], [4.665, 4.484, -4.677], [-3.112, 7.176, -4.68], [-0.004, 1.798, -4.678], [-1.553, 4.483, -4.679], [-0.002, 7.168, -4.677], [3.106, 1.794, -4.678], [1.559, 4.487, -4.68], [3.106, 7.173, -2.781], [6.212, 1.793, -2.781], [4.659, 4.483, -2.781], [-3.106, 7.173, -2.781], [0.0, 1.793, -2.781], [-1.553, 4.483, -2.781], [0.0, 7.173, -2.781], [3.106, 1.793, -2.781], [1.553, 4.483, -2.781], [0.0, 0.0, -2.193], [-1.553, 2.69, -2.193], [-3.106, 5.38, -2.193], [3.106, 0.0, -2.193], [1.553, 2.69, -2.193], [0.0, 5.38, -2.193], [6.212, 0.0, -2.193], [4.659, 2.69, -2.193], [3.106, 5.38, -2.193], [0.0, 0.0, -0.294], [-1.553, 2.69, -0.294], [-3.106, 5.38, -0.294], [3.106, 0.0, -0.294], [1.553, 2.69, -0.294], [0.0, 5.38, -0.294], [6.212, 0.0, -0.294], [4.659, 2.69, -0.294], [3.106, 5.38, -0.294], [3.106, 7.173, 0.294], [6.212, 1.793, 0.294], [4.659, 4.483, 0.294], [-3.106, 7.173, 0.294], [0.0, 1.793, 0.294], [-1.553, 4.483, 0.294], [0.0, 7.173, 0.294], [3.106, 1.793, 0.294], [1.553, 4.483, 0.294], [3.106, 7.173, 2.193], [6.212, 1.793, 2.193], [4.659, 4.483, 2.193], [-3.106, 7.173, 2.193], [0.0, 1.793, 2.193], [-1.553, 4.483, 2.193], [0.0, 7.173, 2.193], [3.106, 1.793, 2.193], [1.553, 4.483, 2.193], [0.0, 0.0, 2.781], [-1.553, 2.69, 2.781], [-3.106, 5.38, 2.781], [3.106, 0.0, 2.781], [1.553, 2.69, 2.781], [0.0, 5.38, 2.781], [6.212, 0.0, 2.781], [4.659, 2.69, 2.781], [3.106, 5.38, 2.781], [-0.007, 0.008, 4.68], [-1.549, 2.692, 4.684], [-3.106, 5.38, 4.674], [3.101, 0.002, 4.684], [1.553, 2.69, 4.68], [0.01, 5.381, 4.68], [6.212, -0.0, 4.671], [4.655, 2.68, 4.68], [3.106, 5.375, 4.684], [3.101, 7.172, 5.266], [6.214, 1.788, 5.266], [4.662, 4.473, 5.263], [-3.117, 7.175, 5.263], [0.007, 1.8, 5.285], [-1.546, 4.491, 5.262], [0.003, 7.177, 5.266], [3.096, 1.795, 5.285], [1.556, 4.474, 5.285], [4.672, 4.455, 7.154], [-1.536, 4.509, 7.153], [-3.137, 7.175, 7.154], [6.223, 1.785, 7.159], [3.094, 7.168, 7.159], [0.002, 7.186, 7.159], [1.563, 4.465, 7.197], [0.011, 1.811, 7.197], [3.085, 1.794, 7.197], [6.212, 5.379, 7.728], [-1.559, 2.716, 7.739], [3.132, 5.372, 7.74], [-1.573, 8.051, 7.739], [9.287, 0.008, 7.76], [0.022, 5.402, 7.759], [4.667, 2.659, 7.759], [6.212, -0.0, 7.782], [1.553, 2.69, 7.852], [-1.573, 2.773, 9.614], [3.188, 5.356, 9.617], [-1.614, 8.011, 9.614], [6.212, 5.379, 9.617], [9.244, 0.024, 9.655], [0.056, 5.432, 9.654], [4.676, 2.614, 9.654], [6.212, -0.0, 9.687], [1.553, 2.69, 9.888], [4.706, 4.419, 10.198], [-1.522, 4.555, 10.198], [-3.184, 7.164, 10.197], [1.616, 4.583, 10.308], [-0.119, 1.799, 10.306], [3.161, 1.688, 10.307], [6.263, 1.783, 10.322], [3.072, 7.135, 10.323], [-0.016, 7.221, 10.321], [2.103, 5.999, 12.334], [4.142, 0.554, 12.333], [7.726, 1.505, 12.332], [-1.19, 4.922, 12.494], [-3.672, 7.256, 12.492], [4.869, 3.932, 12.49], [0.197, 6.509, 13.843], [3.595, 7.663, 13.842], [5.553, 1.948, 13.837], [-3.106, 5.374, 13.996], [2.976, 4.325, 13.972], [2.268, 0.638, 13.977], [-0.567, 3.091, 13.974], [6.214, -0.005, 15.236], [3.557, 2.306, 15.259], [0.226, 1.14, 15.27], [0.883, 4.612, 15.265], [-1.748, 6.91, 15.34], [4.206, 5.779, 15.334], [6.874, 3.432, 15.338], [4.874, 3.83, 16.681], [-1.101, 4.996, 16.679], [-3.774, 7.303, 16.679], [7.542, 1.492, 16.654], [2.185, 6.157, 16.652], [4.242, 0.405, 16.653], [1.555, 2.693, 16.63], [5.552, 1.916, 18.21], [-0.435, 3.064, 18.212], [6.214, 5.376, 18.214], [3.551, 7.677, 18.21], [2.879, 4.22, 18.21], [0.224, 6.537, 18.211], [2.224, 0.775, 18.214], [4.88, 3.839, 19.768], [-1.109, 4.99, 19.767], [-3.772, 7.298, 19.765], [7.545, 1.53, 19.764], [2.217, 6.143, 19.763], [4.213, 0.382, 19.764], [1.551, 2.682, 19.765], [6.88, 3.453, 21.118], [0.89, 4.607, 21.118], [-1.772, 6.913, 21.118], [0.224, 1.148, 21.119], [4.218, 5.76, 21.117], [6.215, -0.004, 21.118], [3.553, 2.303, 21.119], [5.551, 1.916, 22.473], [-0.437, 3.07, 22.473], [6.218, 5.376, 22.473], [3.555, 7.681, 22.472], [2.889, 4.224, 22.473], [0.227, 6.529, 22.472], [2.223, 0.765, 22.471], [4.884, 3.838, 24.024], [-1.106, 4.99, 24.025], [-3.769, 7.295, 24.025], [7.545, 1.531, 24.025], [2.219, 6.143, 24.025], [4.217, 0.379, 24.025], [1.555, 2.684, 24.024], [5.552, 1.918, 25.573], [-0.436, 3.069, 25.573], [6.219, 5.376, 25.574], [3.554, 7.68, 25.573], [2.89, 4.224, 25.571], [0.227, 6.529, 25.574], [2.223, 0.764, 25.574], [6.88, 3.455, 26.934], [0.892, 4.606, 26.931], [-1.772, 6.914, 26.933], [0.224, 1.147, 26.934], [4.217, 5.759, 26.932], [6.214, -0.004, 26.934], [3.552, 2.304, 26.93], [4.877, 3.842, 28.288], [-1.102, 4.993, 28.284], [-3.774, 7.294, 28.285], [7.544, 1.536, 28.282], [2.218, 6.142, 28.286], [4.214, 0.386, 28.285], [1.557, 2.687, 28.286], [5.548, 1.928, 29.851], [-0.431, 3.07, 29.852], [6.225, 5.373, 29.844], [3.55, 7.676, 29.851], [2.89, 4.221, 29.853], [0.224, 6.536, 29.841], [2.216, 0.759, 29.841]]}}, {"contact_face": "(0001)", "contact_strains_percent": [2.5, 2.5], "area_angstrom2": 33.4, "formula": "Al36N36P18Ti18", "electron_barrier_eV": 2.89, "hole_barrier_eV": 2.72, "interface_energy_J_per_m2": 2.14, "rough_electron_barrier_at_the_opposite_face_eV": 2.27, "k_mesh": [6, 6, 1], "largest_force_eV_per_angstrom": 0.104, "relaxation_settled": true, "thickest_mixed_layer_angstrom": 0.0, "contact_atoms": 36, "contact_atoms_over_3.6_angstrom_from_the_semiconductors": 27, "structure_from_the_learned_potential": {"lattice_angstrom": [[6.212, 0.0, 0.0], [-3.106, 5.38, 0.0], [2.084, 0.006, 40.273]], "species": ["Ti", "Ti", "Ti", "P", "P", "P", "Ti", "Ti", "Ti", "N", "N", "N", "N", "Al", "Al", "Al", "Al", "N", "N", "N", "N", "Al", "Al", "Al", "Al", "N", "N", "N", "N", "Al", "Al", "Al", "Al", "N", "N", "N", "N", "Al", "Al", "Al", "Al", "N", "N", "N", "N", "Al", "Al", "Al", "Al", "N", "N", "N", "N", "Al", "Al", "Al", "Al", "N", "N", "N", "N", "Al", "Al", "Al", "Al", "N", "N", "N", "N", "Al", "Al", "Al", "Al", "N", "N", "N", "N", "Al", "Al", "Al", "Al", "P", "P", "P", "Ti", "Ti", "Ti", "P", "P", "P", "Ti", "Ti", "Ti", "P", "P", "P", "Ti", "Ti", "Ti", "P", "P", "P", "Ti", "Ti", "Ti", "P", "P", "P"], "cartesian_positions_angstrom": [[1.032, 3.561, -14.815], [-2.1, 5.36, -14.815], [4.128, 1.793, -14.814], [-0.017, 5.364, -13.47], [-0.015, 1.777, -13.443], [3.088, 3.574, -13.406], [-1.055, 3.509, -12.192], [5.213, 0.016, -12.186], [2.009, 1.813, -12.187], [3.109, -0.001, -10.31], [1.599, 2.611, -10.31], [3.016, 5.37, -10.312], [-1.515, 2.765, -10.309], [-0.002, 1.789, -9.694], [-1.586, 4.555, -9.646], [1.506, 4.412, -9.64], [3.186, 1.783, -9.643], [-0.001, 1.791, -7.804], [-1.566, 4.5, -7.779], [1.544, 4.461, -7.776], [3.127, 1.795, -7.776], [6.196, 0.002, -7.164], [-1.542, 2.701, -7.165], [1.556, 2.672, -7.164], [-0.001, 5.378, -7.165], [-0.005, -0.0, -5.282], [-1.55, 2.692, -5.283], [3.106, -0.001, -5.283], [1.554, 2.684, -5.283], [1.551, 4.48, -4.671], [3.108, 1.792, -4.671], [-1.554, 4.485, -4.671], [-0.0, 1.792, -4.669], [1.553, 4.483, -2.781], [3.106, 1.793, -2.781], [-1.553, 4.483, -2.781], [0.0, 1.793, -2.781], [0.0, 0.0, -2.193], [-1.553, 2.69, -2.193], [3.106, 0.0, -2.193], [1.553, 2.69, -2.193], [0.0, 0.0, -0.294], [-1.553, 2.69, -0.294], [3.106, 0.0, -0.294], [1.553, 2.69, -0.294], [1.553, 4.483, 0.294], [3.106, 1.793, 0.294], [-1.553, 4.483, 0.294], [0.0, 1.793, 0.294], [1.553, 4.483, 2.193], [3.106, 1.793, 2.193], [-1.553, 4.483, 2.193], [0.0, 1.793, 2.193], [0.0, 0.0, 2.781], [-1.553, 2.69, 2.781], [3.106, 0.0, 2.781], [1.553, 2.69, 2.781], [-0.005, 0.0, 4.687], [-1.55, 2.694, 4.687], [3.106, 0.0, 4.691], [1.556, 2.686, 4.687], [1.551, 4.477, 5.264], [3.112, 1.795, 5.264], [-1.558, 4.488, 5.264], [0.0, 1.794, 5.261], [0.001, 1.794, 7.172], [1.545, 4.463, 7.18], [-1.567, 4.502, 7.18], [3.13, 1.798, 7.18], [3.107, 0.001, 7.732], [1.562, 2.664, 7.745], [-1.532, 2.712, 7.745], [6.184, 0.009, 7.746], [3.107, 0.001, 9.647], [1.586, 2.609, 9.673], [-1.496, 2.76, 9.674], [6.124, 0.017, 9.674], [3.195, 1.783, 10.226], [-1.587, 4.568, 10.227], [1.499, 4.414, 10.229], [0.001, 1.796, 10.342], [4.036, 1.722, 12.488], [1.029, 3.7, 12.486], [-1.97, 5.314, 12.488], [-0.003, 1.785, 13.78], [3.105, 3.577, 13.934], [-0.003, 5.37, 14.04], [5.202, 0.01, 15.318], [2.037, 1.8, 15.319], [-1.037, 3.543, 15.319], [-2.065, 5.366, 16.66], [4.129, 1.779, 16.66], [1.032, 3.589, 16.66], [-0.003, 1.783, 18.191], [3.102, 3.576, 18.196], [-0.003, 5.369, 18.202], [-2.075, 5.372, 19.735], [4.14, 1.786, 19.735], [1.032, 3.577, 19.735], [2.068, 1.784, 21.058], [-1.039, 3.578, 21.058], [2.067, 5.37, 21.058], [-0.002, 1.784, 22.378], [3.103, 3.577, 22.379], [-0.002, 5.37, 22.379], [-2.075, 5.371, 23.922], [4.138, 1.782, 23.922], [1.033, 3.577, 23.922]]}, "structure_relaxed_in_r2scan": {"lattice_angstrom": [[6.212, 0.0, 0.0], [-3.106, 5.38, 0.0], [2.087, 0.008, 40.238]], "species": ["Ti", "Ti", "Ti", "P", "P", "P", "Ti", "Ti", "Ti", "N", "N", "N", "N", "Al", "Al", "Al", "Al", "N", "N", "N", "N", "Al", "Al", "Al", "Al", "N", "N", "N", "N", "Al", "Al", "Al", "Al", "N", "N", "N", "N", "Al", "Al", "Al", "Al", "N", "N", "N", "N", "Al", "Al", "Al", "Al", "N", "N", "N", "N", "Al", "Al", "Al", "Al", "N", "N", "N", "N", "Al", "Al", "Al", "Al", "N", "N", "N", "N", "Al", "Al", "Al", "Al", "N", "N", "N", "N", "Al", "Al", "Al", "Al", "P", "P", "P", "Ti", "Ti", "Ti", "P", "P", "P", "Ti", "Ti", "Ti", "P", "P", "P", "Ti", "Ti", "Ti", "P", "P", "P", "Ti", "Ti", "Ti", "P", "P", "P"], "cartesian_positions_angstrom": [[1.028, 3.563, -14.793], [-2.102, 5.358, -14.794], [4.122, 1.792, -14.796], [-0.02, 5.362, -13.442], [-0.017, 1.777, -13.45], [3.084, 3.574, -13.392], [-1.057, 3.484, -12.196], [5.223, 0.034, -12.188], [1.988, 1.817, -12.191], [3.11, 0.002, -10.272], [1.6, 2.612, -10.281], [3.016, 5.374, -10.282], [-1.512, 2.769, -10.278], [-0.001, 1.791, -9.698], [-1.585, 4.56, -9.652], [1.506, 4.413, -9.648], [3.189, 1.786, -9.65], [-0.0, 1.793, -7.78], [-1.567, 4.503, -7.758], [1.544, 4.459, -7.755], [3.131, 1.797, -7.756], [6.194, 0.003, -7.172], [-1.541, 2.704, -7.172], [1.559, 2.671, -7.171], [0.0, 5.38, -7.175], [-0.006, 0.002, -5.273], [-1.548, 2.695, -5.273], [3.106, -0.0, -5.274], [1.555, 2.683, -5.272], [1.551, 4.479, -4.681], [3.11, 1.793, -4.681], [-1.555, 4.487, -4.681], [-0.0, 1.793, -4.677], [1.553, 4.483, -2.781], [3.106, 1.793, -2.781], [-1.553, 4.483, -2.781], [0.0, 1.793, -2.781], [0.0, 0.0, -2.193], [-1.553, 2.69, -2.193], [3.106, 0.0, -2.193], [1.553, 2.69, -2.193], [0.0, 0.0, -0.294], [-1.553, 2.69, -0.294], [3.106, 0.0, -0.294], [1.553, 2.69, -0.294], [1.553, 4.483, 0.294], [3.106, 1.793, 0.294], [-1.553, 4.483, 0.294], [0.0, 1.793, 0.294], [1.553, 4.483, 2.193], [3.106, 1.793, 2.193], [-1.553, 4.483, 2.193], [0.0, 1.793, 2.193], [0.0, 0.0, 2.781], [-1.553, 2.69, 2.781], [3.106, 0.0, 2.781], [1.553, 2.69, 2.781], [-0.006, -0.001, 4.678], [-1.551, 2.695, 4.678], [3.106, -0.0, 4.683], [1.556, 2.685, 4.678], [1.551, 4.475, 5.274], [3.113, 1.795, 5.274], [-1.559, 4.488, 5.274], [-0.0, 1.793, 5.269], [-0.0, 1.793, 7.164], [1.544, 4.46, 7.174], [-1.568, 4.501, 7.174], [3.129, 1.796, 7.174], [3.106, -0.001, 7.753], [1.56, 2.66, 7.77], [-1.531, 2.71, 7.771], [6.182, 0.008, 7.771], [3.105, -0.002, 9.644], [1.587, 2.609, 9.674], [-1.501, 2.758, 9.675], [6.125, 0.011, 9.675], [3.191, 1.78, 10.244], [-1.586, 4.561, 10.245], [1.5, 4.414, 10.245], [-0.0, 1.794, 10.381], [4.054, 1.715, 12.472], [1.012, 3.688, 12.47], [-1.969, 5.335, 12.473], [-0.002, 1.789, 13.774], [3.105, 3.58, 13.898], [-0.002, 5.374, 14.011], [5.201, 0.007, 15.298], [2.04, 1.801, 15.298], [-1.04, 3.547, 15.298], [-2.069, 5.367, 16.642], [4.131, 1.778, 16.642], [1.03, 3.583, 16.642], [-0.004, 1.783, 18.172], [3.102, 3.577, 18.179], [-0.004, 5.37, 18.187], [-2.072, 5.373, 19.713], [4.137, 1.789, 19.713], [1.033, 3.577, 19.711], [2.068, 1.784, 21.046], [-1.039, 3.578, 21.046], [2.066, 5.371, 21.042], [-0.005, 1.781, 22.375], [3.099, 3.578, 22.375], [-0.002, 5.368, 22.375], [-2.071, 5.372, 23.924], [4.136, 1.788, 23.924], [1.031, 3.576, 23.922]]}}], "notes_on_the_results": {"notes": ["the search could add or remove atoms at the chemical potentials given, as if from a reservoir, and the interface energy includes what that gained; had the two crystals been their only source, with pure elements left over, the same cells would give 2.23 J/m², or less if those elements reacted in turn"]}, "run_times": ["structure search with the learned potential PET-MAD, 2 runs (108 to 273 atoms): 658 to 1,575 s each on 16 vCPUs (AMD EPYC).", "r²SCAN relaxation in our DFT code, 2 runs (108 to 273 atoms): 146 to 578 s each on 16 vCPUs (AMD EPYC).", "r²SCAN single point in our DFT code (273 atoms): 1,438 s on 60 vCPUs (Intel Xeon).", "r²SCAN single point in our DFT code (108 atoms): 103 s on 16 vCPUs (AMD EPYC)."]}